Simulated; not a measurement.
{"property": "core-level binding energies and their shifts (XPS)", "surface": "hydroxylated α-Al₂O₃(0001), with 15.3 bridging OH per nm²", "species": "SiMe3(NMe2) ((dimethylamino)trimethylsilane), adsorbed whole. No atom of it is within bonding distance of the surface. It accepts 1 hydrogen bond.", "structure_from": "r²SCAN+rVV10 in our DFT code relaxed it, after a search with a learned potential. It's the lowest structure found in which the adsorbate stays whole, and its reactions, which may lead lower, weren't searched for. In that functional it lies at -0.82 eV from the clean slab and the free adsorbate.", "series": ["Core levels after adsorption of trimethylsilyl compounds, Me3SiX, on hydroxylated α-Al₂O₃(0001), with 15.3 bridging OH per nm², changing the group X", "Core levels after adsorption of SiMe3(NMe2) on hydroxylated crystalline oxides, changing the oxide", "Core levels after adsorption of SiMe3(NMe2) on hydroxylated Al₂O₃, changing its form and face", "Core levels after adsorption of SiMe3(NMe2) on the metals, nitrides and oxides that meet in selective deposition, changing the surface", "Core levels after adsorption of SiMe3(NMe2) on α-Al₂O₃(0001), changing how the surface is ended"], "slab": "The slab was cut from the bulk crystal, with 4 Al–O₃–Al layers, of which the lowest is held. Each outer Al was replaced by three H. Its back is bare and relaxed. Here its cell has 49 Al, 84 O, 36 H, Si, 5 C and N in all, on 1.37 nm², which makes 0.73 of the added species per nm².", "definition": "A binding energy is the energy that takes one electron out of that atom's core shell, with the other electrons relaxed and the nuclei held, as in the main line of an X-ray photoelectron spectrum (XPS). It counts from the clean face's vacuum level, with the substrate's own lines held where they are on the clean face, as spectra are aligned in practice. A measured spectrum counts from the sample's Fermi level, and so lies several eV lower, so it's the distances between the lines here, the substrate's included, that compare with one. A shift is this line less the other, so that a positive one is a higher binding energy. Its initial-state part is the change in the depth of the shell's Kohn–Sham level without a hole, and its final-state part is the rest, which is negative where the hole is better screened. Satellites, multiplets and vibrations are left out.", "method": "Plane-wave PAW DFT in VASP 6.6.1, in r²SCAN, HSE06 and PBEsol, all on that one structure, with a cutoff of 450 eV, real-space projectors, Gaussian smearing of 0.05 eV, the Γ point, and the Coulomb kernel cut off across the vacuum. The PAW files are Al_GW, O, H, Si_GW, C and N_GW. Each energy is the difference of two self-consistent total energies, with and without the hole (ΔSCF). The hole is spherical and has no spin, and the rest of the core is frozen. The runs have no spin. The electron leaves the slab. Our own classical correction turns the thin slab, with a hole in every cell, into a thick solid with one hole. It treats the hole as a charge in a layered dielectric (after Komsa and Pasquarello, Phys. Rev. Lett. 110, 095505, 2013), whose permittivity is the slab's own answer to a field in r²SCAN. With a hole the bands' fillings are held, with few or no empty bands, so VASP's warnings of too few bands and of their order are expected. The energy is minimised until a step gains under 3 meV, or for at most 16 steps (twice, if those still gain over 30), in PBEsol from the ground state's orbitals, and then in each other functional from the last one's. That aims at the state which grows out of the ground state, though where the hole pulls an empty level down, electrons can drift into it. Charges are Bader's, from critic2, and count the hole's own. They're only a rough guide to a shift, since a hole makes its atom's basin swell, and the border between two atoms of one element moves easily. So a species' gain of Bader electrons overstates what the hole draws from the slab, most of all where its atom is bonded to the surface. A bond here is a distance within about 0.4 Å of the sum of two covalent radii.", "scale": "The calculation gives only differences, so each functional is made to match one measured line of each element, which no shift depends on: Si 2p3/2 at 107.1 eV in SiH4 gas (our estimate from the 107.3 eV that Ozaki et al., 2016 give for Si 2p, which we take for the doublet's centre); N 1s at 405.52 eV in NH3 gas (as given by Jana and Herbert, 2023); C 1s at 290.84 eV in CH4 gas (as given by Wang and Chong, 2025); Al 2p3/2 at 72.7 eV from the Fermi level in aluminium (as given by Preobrajenski et al., 2021), with HSE06 made to match r²SCAN on AlCl3 gas instead; O 1s at 539.9 eV in H2O gas (as given by Ozaki et al., 2016). ", "known_errors": "Our lab check was on OH, water and small molecules on oxides, half of them on TiO₂. r²SCAN missed 14 measured shifts between two lines of one element in one sample by 0.30 eV on average, or 11% of their mean size (HSE06 by 0.31 eV and PBEsol by 0.29 eV), and by 1.1 at most, and had the right sign in 14 of the 14 of 0.2 eV or more. It missed 4 distances between lines of unlike elements by 0.34 eV on average, or 0.16% (HSE06 by 0.26 eV and PBEsol by 0.53 eV), and by 0.5 at most. That met our own marks. It had no case like this one, with such a species on this sort of substrate, so these values' errors may be larger. The scale of Al is set in a metallic crystal, and carries over to other materials less well. On such scales r²SCAN's binding energies of gases were off from measurements by -0.1 to +0.1 eV for Sn, -1.2 to -0.3 eV for Ti, -1.1 to -0.3 eV for Cr, +0.3 to +0.4 eV for Fe and +0.2 to +0.9 eV for Co (at most 0.3%), and no other element was tested. A distance between such a line and another element's has that error too, and shifts between like compounds should be surer. On the molecules by which we chose the PAW files, r²SCAN's shifts differed on average from those of all-electron PySCF, whose whole core relaxes, by 0.18 eV for Si (7%; 6 molecules; 0.11 eV in the final-state part alone), 0.04 eV for N (1%; 8 molecules; 0.02 eV in the final-state part alone), 0.05 eV for C (1%; 10 molecules; 0.03 eV in the final-state part alone), 0.15 eV for Al (6%; 6 molecules; 0.09 eV in the final-state part alone) and 0.03 eV for O (2%; 8 molecules; 0.05 eV in the final-state part alone). In tests on a few insulators and semiconductors, a line moved by 0.03 eV on average and 0.16 at most with the holes twice as far apart, at the same coverage (21 holes, in PBEsol); by 0.03 eV on average and 0.10 at most with a thicker slab (9 holes, in PBEsol); by 0.01 eV on average and 0.08 at most with a finer k-mesh (15 holes, in PBEsol); by 0.03 eV on average and 0.13 at most with a cutoff of 600 eV and exact projectors (9 holes, in r²SCAN). Between our thin slabs of one compound, the distance of the substrate's own lines from each other varies by up to about 0.4 eV (0.7 in SrTiO₃). No shift of a surface species from a free molecule was checked against measurements, and such a one also has the error of the face's vacuum level. The lines are for this coverage, and include the field of the species in the other cells. In three PBEsol tests outside metals, a quarter of the coverage moved a line by 0.14 to 0.37 eV, or 14 to 27% of the species' change to the vacuum level. A line also depends on its structure: bonds 0.02 Å shorter moved one molecule's Hf 4f by 0.22 eV.", "substrate": {"about": "Its own lines are of a hole on one atom near the clean slab's middle, which is only 4 Å under its outermost atoms, moved by their initial-state shifts to the mean of that element's atoms there.", "binding_energy_eV": {"Al 2p3/2": {"r²SCAN": 77.52, "HSE06": 77.42, "PBEsol": 77.28}, "O 1s": {"r²SCAN": 534.24, "HSE06": 534.16, "PBEsol": 534.34}}, "standard_deviation_of_those_atoms'_levels_in_r²SCAN_eV": {"Al": 0.13, "O": 0.04}, "electronic_permittivity_in_the_slab's_middle_in_r²SCAN": 3.1, "change_of_the_vacuum_level_from_the_clean_face's_in_r²SCAN_eV": -0.12}, "lines": [{"line": "Si 2p3/2", "atom": "Si1", "which_is": "Si in SiMe3(NMe2) (which has no bond to the surface), bonded to N and 3 C", "atoms_like_it_with_itself": 1, "bond_lengths_ang": {"N": [1.76], "C": [1.87, 1.87, 1.88]}, "height_over_the_clean_face's_outermost_heavy_atom_ang": 3.6, "binding_energy_eV": {"r²SCAN": 105.27, "HSE06": 105.29, "PBEsol": 105.24}, "shifts": [{"from": "free SiMe3(NMe2)'s Si bonded to N and 3 C", "eV": {"r²SCAN": -0.59, "HSE06": -0.59, "PBEsol": -0.62}, "initial-state_part_in_r²SCAN_eV": 0.17, "final-state_part_in_r²SCAN_eV": -0.76}], "in_r²SCAN": {"bader_charge_without_and_with_the_hole_e": [2.86, 2.09], "species'_gain_of_bader_electrons_with_the_hole": 0.06, "correction_for_the_hole's_images_already_included_eV": 2.72}}, {"line": "N 1s", "atom": "N2", "which_is": "N in SiMe3(NMe2) (which has no bond to the surface), bonded to 2 C and Si", "atoms_like_it_with_itself": 1, "bond_lengths_ang": {"C": [1.46, 1.46], "Si": [1.76]}, "hydrogen_bonds": ["accepted from O, 2.03 Å from the H"], "height_over_the_clean_face's_outermost_heavy_atom_ang": 2.9, "binding_energy_eV": {"r²SCAN": 403.23, "HSE06": 403.26, "PBEsol": 403.36}, "shifts": [{"from": "free SiMe3(NMe2)'s N bonded to 2 C and Si", "eV": {"r²SCAN": -0.51, "HSE06": -0.5, "PBEsol": -0.53}, "initial-state_part_in_r²SCAN_eV": 0.37, "final-state_part_in_r²SCAN_eV": -0.88}], "in_r²SCAN": {"bader_charge_without_and_with_the_hole_e": [-1.5, -1.32], "species'_gain_of_bader_electrons_with_the_hole": 0.08, "correction_for_the_hole's_images_already_included_eV": 2.66}}, {"line": "C 1s", "atom": "C3", "which_is": "C in SiMe3(NMe2) (which has no bond to the surface), bonded to 3 H and N", "atoms_like_it_with_itself": 2, "bond_lengths_ang": {"H": [1.09, 1.1, 1.1], "N": [1.46]}, "height_over_the_clean_face's_outermost_heavy_atom_ang": 3.1, "binding_energy_eV": {"r²SCAN": 290.42, "HSE06": 290.43, "PBEsol": 290.36}, "shifts": [{"from": "free SiMe3(NMe2)'s C bonded to 3 H and N", "eV": {"r²SCAN": -0.74, "HSE06": -0.74, "PBEsol": -0.78}, "initial-state_part_in_r²SCAN_eV": 0.15, "final-state_part_in_r²SCAN_eV": -0.89}], "in_r²SCAN": {"bader_charge_without_and_with_the_hole_e": [0.35, -0.78], "species'_gain_of_bader_electrons_with_the_hole": 0.07, "correction_for_the_hole's_images_already_included_eV": 2.65}}, {"line": "C 1s", "atom": "C4", "which_is": "C in SiMe3(NMe2) (which has no bond to the surface), bonded to 3 H and Si", "atoms_like_it_with_itself": 3, "bond_lengths_ang": {"H": [1.09, 1.09, 1.09], "Si": [1.87]}, "height_over_the_clean_face's_outermost_heavy_atom_ang": 3.1, "binding_energy_eV": {"r²SCAN": 288.87, "HSE06": 288.89, "PBEsol": 288.89}, "shifts": [{"from": "free SiMe3(NMe2)'s C bonded to 3 H and Si", "eV": {"r²SCAN": -0.8, "HSE06": -0.8, "PBEsol": -0.85}, "initial-state_part_in_r²SCAN_eV": 0.07, "final-state_part_in_r²SCAN_eV": -0.87}], "in_r²SCAN": {"bader_charge_without_and_with_the_hole_e": [-0.75, -1.42], "species'_gain_of_bader_electrons_with_the_hole": 0.06, "range_of_the_like_atoms'_initial-state_shifts_from_this_one_eV": [-0.09, 0.05], "correction_for_the_hole's_images_already_included_eV": 2.66}}], "agreement_of_the_functionals": {"shifts_whose_sign_they_agree_on": 4, "shifts_whose_sign_they_disagree_on": 0, "their_mean_span": "0.04 eV, or 6% of the shifts' mean size"}, "structure": {"about": "In Å, with z along the outward normal. The atoms with lines are numbered, and the rest of the species and the slab's nearest atoms follow.", "cell_ang": [[12.576, 0.0, 0.0], [-6.288, 10.891, 0.0], [0.0, 0.0, 23.0]], "atoms": ["Si1 0.00 0.00 0.00", "N2 -1.03 1.22 -0.73", "C3 -2.47 1.04 -0.59", "C4 -0.61 -1.68 -0.55", "C -0.09 0.09 1.87", "H -1.10 -0.07 2.24", "H 0.55 -0.67 2.33", "H 0.26 1.06 2.24", "H 0.20 -2.41 -0.46", "H -0.95 -1.67 -1.59", "H -1.44 -2.03 0.07", "C 1.75 0.32 -0.56", "H 1.76 0.64 -1.60", "H 2.36 -0.58 -0.45", "H 2.23 1.10 0.04", "C -0.67 2.61 -0.49", "H 0.40 2.76 -0.66", "H -0.90 2.94 0.54", "H -1.22 3.27 -1.17", "H -2.74 0.00 -0.78", "H -3.00 1.68 -1.30", "H -2.83 1.29 0.42", "H -0.95 1.13 -2.76", "H 0.15 3.19 -2.84", "H -3.39 0.09 -2.85", "O 1.44 1.49 -3.66", "H -1.42 -0.99 -3.68", "H -0.06 -3.37 -2.80", "H 3.54 -0.27 -2.80", "O -2.16 -1.62 -3.66", "H 1.13 -1.47 -2.85", "H 2.19 2.11 -3.65", "O 0.72 -1.17 -3.66", "O -3.06 3.03 -3.64", "H -2.30 3.64 -3.63", "O -0.20 3.50 -3.68", "O -3.79 0.38 -3.68", "O 3.37 -0.52 -3.71", "O -0.22 -3.62 -3.71", "O -1.12 1.04 -3.71", "Al 1.84 -0.04 -4.56", "H -5.46 2.88 -2.80", "H -1.86 5.99 -2.81", "H -4.55 -1.80 -2.81", "Al -2.65 1.51 -4.55", "H 4.69 1.65 -2.84"]}, "run_times": ["the ground state of a slab in VASP, in PBEsol and then r²SCAN and then HSE06, with its answer to a field (176 atoms): 1,997 s on 16 vCPUs (AMD EPYC).", "a core hole of a slab in VASP, in PBEsol and then r²SCAN and then HSE06, 4 runs (176 atoms): 1,035 to 1,239 s each on 16 vCPUs (AMD EPYC, Intel Xeon)."]}